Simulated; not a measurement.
{"formula": "ZnGaAlO4", "space_group": "Imma", "property": "point defect", "of": {"defect": "Li on Zn's site"}, "method": {"name": "HSE06 supercell at one k-point, with the atoms held where r²SCAN left them after a search in PBEsol, and corrected for its size", "program": "VASP 6.6.1, with our DFT code for the band gap and the permittivities, and pydefect 0.10.1 for the correction", "known_error": "Only two deep acceptors' levels were checked, which were 0.06 and 0.13 eV deeper than measured; it binds localised holes less deeply than our study in r²SCAN, by up to 2 eV in the widest gaps."}, "notes": ["Charges from +1 to −1 were calculated, in a supercell of 84 atoms whose images lie 10.0 Å apart. There, at one mean-value k-point, away from Γ, VASP relaxed nine defect structures with PBEsol, and then, with r²SCAN, the best at each charge that the defect held. A relaxation stops, often at its first step in the second functional, once it is predicted to gain under 4 meV more in the first or 8 meV in the second, and that gain is counted. One that runs out of steps may have up to 50 meV left. The size correction (after Kumagai and Oba) uses a static permittivity of 9.4 to 9.7 by axis.", "This Li has no valence electron left to give once the defect's charge is −1, so at +1 the further holes are on the host's atoms. Only the nearest neighbours are listed, so longer bonds may be left out.", "The remaining notes are on the crystal's structure and ground state.", "The gap in r²SCAN is typically 20 to 30% too narrow, by our tests."], "caution": "Some of these results are doubtful; see the notes after them.", "structure": {"cell": {"a": 5.76, "b": 5.835, "c": 8.22}, "sites": [["Zn", "4e", 0, 0.25, 0.6266], ["Ga", "4a", 0, 0, 0], ["Al", "4c", 0.25, 0.25, 0.25], ["O", "8h", 0, 0.0309, 0.2414], ["O", "8i", 0.2298, 0.25, 0.0176]], "relaxed_in": "r²SCAN", "starting_structure": "a calculated one from the Alexandria database"}, "values": {"host_band_gap_eV": 5.1, "stable_charges": null, "transition_levels": [{"charges": "+1/-1", "above_valence_band_eV": null, "below_conduction_band_eV": null}]}, "ground_state": {"method": "r²SCAN", "program": "our DFT code", "energy_above_hull_meV_per_atom": 8, "magnetic_order": "none"}, "notes_on_the_results": {"notes": ["VASP then ran HSE06 on three of the defect's structures and on the perfect cell, with the atoms held. Those are the states that were stable in r²SCAN or might become so, and the hybrid hasn't tested any other charge. The valence-band top is the perfect cell's highest level, moved by r²SCAN's step from its k-point to the true top, and the gap of 5.1 eV is HSE06's by our DFT code.", "As the Fermi level rises through the gap, the defect's charge seems to go from +1 to −1. (+1/−1) isn't settled: at a charge of 0, the study in r²SCAN, with self-interaction taken out, traps its hole, and the hybrid binds it less than that study does, and by under 0.6 eV if at all, on a structure from that study. Whatever that state's energy, the charges +1 and −1 cross 0.52 eV above the valence-band top and 4.58 eV below the conduction-band bottom, so the acceptor level is at least that deep. The charge of +1 may not be stable at all, since the state at a charge of 0 may lie lower.", "Counting from the valence-band top, the study from r²SCAN's energies, in the same gap, has (0/−1) at 1.01 eV. That study's energy at a charge of 0 isn't plain r²SCAN's, whose self-interaction tends to spread a carrier. The trapped hole's energy is taken from its orbital, as calculated in the same structure without that carrier.", "At a charge of −1, it has 4 O at 1.95 to 1.99 Å, where Zn had 4 O at 1.96 Å. At a charge of +1, it has 4 O at 1.89 to 2.03 Å, where Zn had 4 O at 1.96 Å, and 2 O atoms have moved 0.6 to 0.7 Å off their sites, and two O have formed a bond of 1.56 Å.", "At a charge of +1, HSE06 leaves a force of 1.1 eV/Å, net of any in the perfect cell, on an atom, so that state might gain up to some tenths of an eV by relaxing. With self-interaction taken out, the study in r²SCAN traps a hole 1.01 eV from the valence-band top, at a charge of 0. Methods can differ by half an eV or more on such a carrier, even on one structure.", "These further numbers aren't settled. A state at a charge of 0 isn't counted, since a carrier is bound less than in r²SCAN with its self-interaction taken out. If it is counted, then by HSE06's own states, at +1, 0 and −1, the metastable (0/−1) lies 0.50 eV above the valence-band top.", "No starting structure put a second hole into the first one's distortion, so a state with two may lie lower than any here, which would deepen its level or add one.", "HSE06 often makes so wide a gap too narrow, by a few tenths of an eV or, in the widest, by over 2 eV, so levels may lie further from one edge or both than is given, and one just inside the true gap may be missed."]}, "run_times": {"this_property": ["Our DFT code, r²SCAN single point (14 atoms, 4×4×4 k-mesh): 5 s on 4 vCPUs (Intel Xeon 6975P-C).", "Our DFT code, HSE06 single point with band energies (14 atoms, 48 k-points, bands at 2 k-points): 25 s on 16 vCPUs (Intel Xeon).", "Our DFT code, r²SCAN single point with band energies (14 atoms, 5×5×5 k-mesh, bands at 4 k-points): 9 s on 4 vCPUs (Intel Xeon 6975P-C).", "Our DFT code, r²SCAN DFPT Γ-point phonons, permittivity and Born charges with their ground state (14 atoms, 4×4×4 k-mesh, further k-points of its own for the field's response): 63 s on 4 vCPUs (Intel Xeon 6975P-C).", "pydefect, finite-size charge corrections, 14 runs: 2 to 3 s each on 4 vCPUs (AMD EPYC), summing to 35 s.", "Its runs, timed or not, include those on the perfect crystal, and the semilocal search for the defect's structures."]}}